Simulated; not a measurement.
{"formula": "La3Au2Sn2", "space_group": "C2/m", "property": "optical response and colour of a metal", "method": {"name": "r²SCAN", "program": "dft", "known_error": "In our tests on 21 metals, its reflectance near 633 nm missed the measured one by 4 percentage points in the median, but by 19 to 28 in copper, TiN and AuAl₂, and in an earlier test by 38 in VN."}, "notes": ["The spectrum is that of independent particles, without local fields or spin–orbit coupling. The free electrons' damping isn't calculated, but taken as 0.1 eV. The transitions between bands are smeared by 0.1 eV, and their lifetimes, which would smooth peaks and dips, are left out.", "A reflectance is a flat surface's at normal incidence, and the colour is that of its mirror reflection in daylight. They and ε are means over polarisations. The film is free-standing and has that mean ε, and the sunlight is AM1.5G. The sphere is far smaller than the wavelength, and a value for a range is a mean over photon energy.", "r²SCAN puts the filled d bands of Au too high, so any transitions from them begin too low, in a true metal by some tenths of an eV. r²SCAN misplaces the f levels of La, so the transitions from or to them are unreliable.", "The lowest plasmon is taken as the first energy at which ε₁ rises through zero with an ε₂ under 2, or under 5 if that zero is sharp. The strongest peak of energy loss can lie far higher. Over 8 eV ε₁ often grazes zero, so the plasmon can be many eV wide, and another zero could have counted. Its energy hasn't been tested against measurement."], "values": {"unscreened_plasma_energy_of_free_electrons_eV": 2.59, "least_unscreened_plasma_energy_over_polarisations_eV": 2.12, "polarisation_of_plasmon_and_onset": "in the direction in which the crystal conducts best", "lowest_plasmon_eV": 12.09, "interband_onset_eV": null, "reflectance_percent": {"450 nm": 41, "550 nm": 45, "633 nm": 48, "650 nm": 49}, "permittivity_at_633_nm": {"ε1": 0.64, "ε2": 15}, "interband_ε2": {"0.5 eV": 48, "0.75 eV": 38, "1 eV": 26, "1.25 eV": 19, "1.5 eV": 19, "2 eV": 14, "3 eV": 11, "5 eV": 9.1}, "colour_CIELAB": {"L*": 73, "a*": 1, "b*": 4, "C*": 4}, "sunlight_absorbed_by_an_opaque_piece_percent": 49, "daylight_through_a_10_nm_film_percent": 33, "width_of_hyperbolic_range_eV": 0.0, "absorption_of_a_small_sphere_in_water_um2_per_um3": {"400 to 700 nm": 18, "700 to 1350 nm": 6.9}, "mean_interband_ε2_from_800_to_2500_nm": 28}, "structure": {"cell": {"a": 11.826, "b": 4.626, "c": 7.904, "beta": 109.27}, "sites": [["La", "2a", 0, 0, 0], ["La", "4i", 0.1713, 0, 0.657], ["Au", "4i", 0.3222, 0, 0.0629], ["Sn", "4i", 0.4493, 0, 0.6577]], "relaxed_in": "r²SCAN", "starting_structure": "a calculated one from the Alexandria database"}, "ground_state": {"method": "r²SCAN", "program": "dft", "energy_above_hull_meV_per_atom": 22, "magnetic_order": "none"}, "notes_on_the_results": {"notes": ["The free electrons' plasma energy is 2.59 eV (3.0 at 7° from c, 2.5 along b and 2.1 nearly perpendicular to the bc plane). The plasmon is given for light polarised in the direction in which the crystal conducts best. That polarisation's ε₁ first rises through zero at 1.36 eV, but with an ε₂ of 16 that is too damped to count as a plasmon. The lowest zero that is sharp, or has little loss, is the plasmon at 12.09 eV.", "For light polarised in the direction in which the crystal conducts best, the ε₂ of the transitions between bands is already over 1 at 0.3 eV, the lowest energy that is looked at, so no onset is given. A clear window, in which it stays under 1 just above the plasmon, is looked for only where the plasmon lies under 5 eV.", "At 633 nm, by axis, ε is −1.4 + 17i nearly perpendicular to the bc plane, 1.0 + 14i along b and 2.3 + 14i at 7° from c. Depending on the polarisation, the reflectance runs from 45 to 53%, a contrast of 8 points.", "The absorption of a small sphere of it in water has no strong, clear peak between 0.5 and 5 eV, but rises to 55 μm² per μm³ by 5 eV. The sphere's plasmon needs ε₁ near −3.5 and a small ε₂.", "From 0.3 eV, the lowest energy that is looked at, to 1.39 eV, ε₁ is negative for one polarisation and positive for another, and that is the widest of several such stretches. But to count as hyperbolic it has to be larger in size than ε₂ in both, and no such range is 0.05 eV wide. Within that stretch it comes nearest at 1.16 eV, where ε is −6.5 + 21i along b and 8.2 + 23i nearly perpendicular to the bc plane."]}, "run_times": {"this_property": ["r²SCAN single point with independent-particle optics (7 atoms, 288 k-points, 143 bands, k·p interpolation between the k-points): 2.6 min on 4 vCPUs (AMD EPYC)."]}}